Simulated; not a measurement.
{"formula": "C20H13BrClN3O", "space_group": "P-1", "property": "electric field gradients and quadrupole couplings", "method": {"name": "r²SCAN+rVV10", "program": "dft", "known_error": "In our tests on 74 crystals, 83 quadrupole couplings of various elements lay typically 10% from the measured ones, and within 25% four times in five, though small ones can be far off."}, "notes": ["The gradients are for atoms at rest. Vzz is the tensor's principal value of largest size. A coupling is the size of eQVzz/h, for the isotope's tabulated quadrupole moment Q (Stone, IAEA, INDC(NDS)-0833, 2021). A site's number counts its element's sites in the structure's order.", "Our tests had no ²H, and no ¹⁴N in a molecule. Where water or a CH₃, NH₃ or NH₄ group turns, a measured coupling is an average, and can be far smaller.", "The remaining notes are on the crystal's structure and ground state.", "In a crystal of molecules, the gap in r²SCAN+rVV10 was typically 35 to 45% narrower than by G₀W₀ in our tests."], "structure": {"cell": {"a": 9.334, "b": 9.577, "c": 10.024, "alpha": 109.84, "beta": 99.81, "gamma": 89.63}, "sites": [["C", "2i", 0.0221, 0.4471, 0.2845], ["C", "2i", 0.0432, 0.2898, 0.4055], ["C", "2i", 0.1019, 0.771, 0.6505], ["C", "2i", 0.1252, 0.5985, 0.7783], ["C", "2i", 0.1514, 0.8987, 0.6165], ["C", "2i", 0.1697, 0.5014, 0.8579], ["C", "2i", 0.1849, 0.7879, 0.2637], ["C", "2i", 0.1901, 0.7101, 0.7444], ["C", "2i", 0.1889, 0.6457, 0.2729], ["C", "2i", 0.3135, 0.4877, 0.9406], ["C", "2i", 0.3143, 0.873, 0.2959], ["C", "2i", 0.321, 0.5889, 0.3119], ["C", "2i", 0.346, 0.7537, 0.7983], ["C", "2i", 0.3593, 0.1722, 0.1049], ["C", "2i", 0.403, 0.8035, 0.9452], ["C", "2i", 0.4129, 0.2233, 0.2522], ["C", "2i", 0.4396, 0.7399, 0.7003], ["C", "2i", 0.4472, 0.8182, 0.336], ["C", "2i", 0.4493, 0.6755, 0.343], ["C", "2i", 0.4493, 0.1585, 0.005], ["H", "2i", 0.0813, 0.8292, 0.231], ["H", "2i", 0.0804, 0.9196, 0.5263], ["H", "2i", 0.3082, 0.3902, 0.9725], ["H", "2i", 0.3111, 0.9836, 0.2895], ["H", "2i", 0.3233, 0.478, 0.3167], ["H", "2i", 0.3454, 0.5849, 0.0374], ["H", "2i", 0.331, 0.817, 0.0223], ["H", "2i", 0.3407, 0.2357, 0.329], ["H", "2i", 0.3985, 0.4759, 0.8756], ["H", "2i", 0.3962, 0.7008, 0.586], ["H", "2i", 0.4057, 0.1152, 0.8906], ["H", "2i", 0.4482, 0.3696, 0.6267], ["H", "2i", 0.4527, 0.1142, 0.6395], ["O", "2i", 0.2588, 0.9804, 0.6803], ["N", "2i", 0.06, 0.4102, 0.8465], ["N", "2i", 0.0577, 0.559, 0.2394], ["N", "2i", 0.1064, 0.3956, 0.3771], ["Br", "2i", 0.1572, 0.1175, 0.0393], ["Cl", "2i", 0.1565, 0.2182, 0.5219]], "relaxed_in": "r²SCAN+rVV10", "starting_structure": "a measured one from the Crystallography Open Database"}, "values": {"sites": {"C1": {"Vzz_1e21_V_per_m2": -1.96, "asymmetry": 0.35}, "C2": {"Vzz_1e21_V_per_m2": -2.79, "asymmetry": 0.29}, "C3": {"Vzz_1e21_V_per_m2": 0.99, "asymmetry": 0.62}, "C4": {"Vzz_1e21_V_per_m2": 1.49, "asymmetry": 0.24}, "C5": {"Vzz_1e21_V_per_m2": 4.81, "asymmetry": 0.25}, "C6": {"Vzz_1e21_V_per_m2": 2.1, "asymmetry": 0.64}, "C7": {"Vzz_1e21_V_per_m2": 2.64, "asymmetry": 0.3}, "C8": {"Vzz_1e21_V_per_m2": 3.8, "asymmetry": 0.09}, "C9": {"Vzz_1e21_V_per_m2": -3.13, "asymmetry": 0.25}, "C10": {"Vzz_1e21_V_per_m2": 1.08, "asymmetry": 0.48}, "C11": {"Vzz_1e21_V_per_m2": 3.12, "asymmetry": 0.09}, "C12": {"Vzz_1e21_V_per_m2": 2.64, "asymmetry": 0.31}, "C13": {"Vzz_1e21_V_per_m2": 2.09, "asymmetry": 0.75}, "C14": {"Vzz_1e21_V_per_m2": -3.54, "asymmetry": 0.65}, "C15": {"Vzz_1e21_V_per_m2": 2.83, "asymmetry": 0.06}, "C16": {"Vzz_1e21_V_per_m2": 2.49, "asymmetry": 0.25}, "C17": {"Vzz_1e21_V_per_m2": 2.96, "asymmetry": 0.09}, "C18": {"Vzz_1e21_V_per_m2": 3.11, "asymmetry": 0.04}, "C19": {"Vzz_1e21_V_per_m2": 2.99, "asymmetry": 0.14}, "C20": {"Vzz_1e21_V_per_m2": 2.76, "asymmetry": 0.31}, "H1": {"Vzz_1e21_V_per_m2": 2.86, "asymmetry": 0.05, "isotope": "2H", "quadrupole_coupling_size_MHz": 0.198, "highest_NQR_line_MHz": 0.151}, "H2": {"Vzz_1e21_V_per_m2": 2.5, "asymmetry": 0.05, "isotope": "2H", "quadrupole_coupling_size_MHz": 0.173, "highest_NQR_line_MHz": 0.132}, "H3": {"Vzz_1e21_V_per_m2": 2.81, "asymmetry": 0.03, "isotope": "2H", "quadrupole_coupling_size_MHz": 0.194, "highest_NQR_line_MHz": 0.147}, "H4": {"Vzz_1e21_V_per_m2": 2.9, "asymmetry": 0.05, "isotope": "2H", "quadrupole_coupling_size_MHz": 0.2, "highest_NQR_line_MHz": 0.153}, "H5": {"Vzz_1e21_V_per_m2": 2.9, "asymmetry": 0.08, "isotope": "2H", "quadrupole_coupling_size_MHz": 0.2, "highest_NQR_line_MHz": 0.154}, "H6": {"Vzz_1e21_V_per_m2": 2.8, "asymmetry": 0.03, "isotope": "2H", "quadrupole_coupling_size_MHz": 0.194, "highest_NQR_line_MHz": 0.147}, "H7": {"Vzz_1e21_V_per_m2": 2.84, "asymmetry": 0.06, "isotope": "2H", "quadrupole_coupling_size_MHz": 0.196, "highest_NQR_line_MHz": 0.15}, "H8": {"Vzz_1e21_V_per_m2": 2.84, "asymmetry": 0.06, "isotope": "2H", "quadrupole_coupling_size_MHz": 0.196, "highest_NQR_line_MHz": 0.15}, "H9": {"Vzz_1e21_V_per_m2": 2.79, "asymmetry": 0.04, "isotope": "2H", "quadrupole_coupling_size_MHz": 0.193, "highest_NQR_line_MHz": 0.146}, "H10": {"Vzz_1e21_V_per_m2": 2.84, "asymmetry": 0.07, "isotope": "2H", "quadrupole_coupling_size_MHz": 0.196, "highest_NQR_line_MHz": 0.151}, "H11": {"Vzz_1e21_V_per_m2": 2.77, "asymmetry": 0.07, "isotope": "2H", "quadrupole_coupling_size_MHz": 0.191, "highest_NQR_line_MHz": 0.147}, "H12": {"Vzz_1e21_V_per_m2": 2.84, "asymmetry": 0.05, "isotope": "2H", "quadrupole_coupling_size_MHz": 0.197, "highest_NQR_line_MHz": 0.15}, "H13": {"Vzz_1e21_V_per_m2": 2.78, "asymmetry": 0.06, "isotope": "2H", "quadrupole_coupling_size_MHz": 0.192, "highest_NQR_line_MHz": 0.147}, "O": {"Vzz_1e21_V_per_m2": -18.3, "asymmetry": 0.33, "isotope": "17O", "quadrupole_coupling_size_MHz": 11.3, "highest_NQR_line_MHz": 3.33}, "N1": {"Vzz_1e21_V_per_m2": -9.78, "asymmetry": 0.7, "isotope": "14N", "quadrupole_coupling_size_MHz": 4.83, "highest_NQR_line_MHz": 4.47}, "N2": {"Vzz_1e21_V_per_m2": -7.59, "asymmetry": 0.36, "isotope": "14N", "quadrupole_coupling_size_MHz": 3.75, "highest_NQR_line_MHz": 3.15}, "N3": {"Vzz_1e21_V_per_m2": -8.52, "asymmetry": 0.12, "isotope": "14N", "quadrupole_coupling_size_MHz": 4.21, "highest_NQR_line_MHz": 3.29}, "Br": {"Vzz_1e21_V_per_m2": 73.4, "asymmetry": 0.12, "isotope": "79Br", "quadrupole_coupling_size_MHz": 548, "highest_NQR_line_MHz": 274}, "Cl": {"Vzz_1e21_V_per_m2": 34.6, "asymmetry": 0.18, "Vzz_axis": "towards a neighbouring C", "isotope": "35Cl", "quadrupole_coupling_size_MHz": 68.3, "highest_NQR_line_MHz": 34.3}}}, "ground_state": {"method": "r²SCAN+rVV10", "program": "dft", "energy_above_hull_meV_per_atom": 318, "magnetic_order": "none"}, "notes_on_the_results": {"notes": ["By Löwdin's projections, Cl's p orbital along the axis of Vzz holds 1.27 electrons, and the two across it 1.92 each on average. These counts move charge from anions to cations, so they compare only between sites with like neighbours, and to about 0.03 electron. In our tests such counts followed large changes of a gradient, but not always those of about 10%."]}, "run_times": {"this_property": ["r²SCAN+rVV10 single point with electric field gradients (78 atoms, 48 k-points): 42 s on 16 vCPUs (Intel Xeon).", "r²SCAN+rVV10 single point (78 atoms, 48 k-points): 55 s on 16 vCPUs (Intel Xeon).", "Together these used 26 vCPU-minutes."]}}